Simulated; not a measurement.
{"material": "amorphous TeO₂", "defect": "Mo in place of Te", "method": "These results are calculated by density functional theory, in the hybrid HSE06 unless a key names another functional. The film is modelled by 6 periodic cells, with no surface, which were chosen from 8 for a low energy and a wide gap. First the learned potential PET-MAD-S 1.6 quenched them from the melt at about 50 K/ps, with springs to keep hot anions from pairing. r²SCAN then aged each by keeping whichever of over 100 local disturbances lowered it, and r²SCAN+rVV10 relaxed it to zero stress. Plain r²SCAN then relaxed its atoms once more. Each site is a random Te atom of a cell. The film only relaxes about the defect, and isn't melted or annealed with it, so an impurity that was there during growth may be bonded otherwise. Our plane-wave PAW DFT code relaxed each charge at fixed volume and spin, first in r²SCAN (500 eV) from distorted starts and from the neighbouring charges' structures, and then in HSE06 (450 eV) from the best of those, at Γ. Spin–orbit coupling and zero-point motion are left out. Charged cells have Kumagai and Oba's correction, and vertical levels that of Gake et al., both in our own code, with the film's dielectric constants from perturbation theory in r²SCAN, at Γ in one to three of its cells.", "known_error": "In our tests, mostly on vacancies, H and main-group guests in oxides and nitrides, a site's thermodynamic level in HSE06 moved by 0.05 eV in VASP at the same structures (root mean square), by 0.2 in a cell four times as large, and by 0.2 with 60% more starts, which moved a mean of six sites by 0.1. Most hardly moved, and a few by 1 eV or more. Those starts moved HSE06's vertical levels by 0.4 eV, and formation energies in both HSE06 and r²SCAN by 0.2, apart from two sites in Si₃N₄. Where we compared them, HSE06's gaps of such cells lay from about 1.5 eV under measured ones (SiO₂ and AlN) to about 1 over (Nb₂O₅), so whether a level near an edge is in a real film's gap isn't settled.", "check_against_measurements": "In HSE06, eleven vertical levels in amorphous oxides were 0.9 eV from measured absorption, photoemission and detrapping energies (root mean square), which misses our bar of 0.6, though an absorption also has the attraction that these leave out. The error in a change was 1.2 eV, against 2.1 for predicting none. HSE06's thermodynamic levels in two silicate glasses failed against redox potentials in melts: under 80% of pairs were in order, and changes were worse than predicting none. A melt compensates each charge and these cells don't, and the errors follow the defect's charge, by about 1 eV for each unit.", "definitions": "A level is the Fermi level at which two relaxed charges are equal in energy, whatever barrier lies between them. A vertical level keeps the atoms of its first charge, and has no attraction between electron and hole. Each method's edges are its own highest filled and lowest empty levels of the same cell with nothing added. They can be tail states, and they and the film's own traps can lie on the miscoordinated atoms that a fast quench leaves. U is the level at which a charge gains an electron less that at which it loses one. It is given only at sites where every carrier is on or beside the defect, and the spin on the Mo changes in both steps with no bond between anions made or broken, so its mean needn't be the difference of the mean levels. A carrier counts as spread if under about half of it lies in a sphere of 15 atoms' volume. So small a cell can't hold a shallow, hydrogen-like state. A state with no unpaired electron is spin-restricted. Each method has its own state of each charge, which is the lowest that it found, except that one with a spread carrier has to be 0.7 eV lower to count, and one with a carrier trapped elsewhere 0.5 eV. Charges that weren't tried can be lower, as the film itself can trap further carriers. A bond is any contact within 0.45 Å of the covalent radii's sum that no third atom bridges at over 80°. Formation energies have the Fermi level at the method's own valence edge, and exchange atoms with bcc Mo and trigonal Te. They leave out what the glass itself gained, where undoing the defect shows a gain. If the Mo held all the change, its formal valence would be the charge plus 4. An atom's spin or share is that in its Voronoi cell.", "charges_tried": ["+2", "+1", "0", "−1"], "site": "1 of 6", "place_angstrom": [4.36, 10.14, 0.96], "bonds_of_the_Te_that_was_there_in_r2scan": "O at 1.86, O at 1.92, O at 1.93 Å", "the_host_cells_atoms_by_number_of_bonds_in_r2scan": {"O": {"1": 5, "2": 60, "3": 3}, "Te": {"3": 7, "4": 22, "5": 5}}, "structure_before_relaxing_made_from_the_r2scan_host": {"lattice_angstrom": [[11.894, 0.206, -0.217], [0.2, 11.79, -0.19], [-0.205, -0.193, 11.288]], "positions_angstrom": {"O1": [2.21, 4.46, 8.85], "O2": [6.53, 3.97, 1.9], "O3": [2.12, 2.69, 11.15], "O4": [11.1, 4.99, 8.81], "O5": [1.44, 1.17, 5.72], "O6": [6.13, 6.05, 4.78], "O7": [7.76, 10.68, 8.8], "O8": [3.47, 2.15, 4.01], "O9": [0.58, 11.64, 7.72], "O10": [4.04, 11.65, 2.13], "O11": [8.65, 6.11, 3.17], "O12": [6.96, 3.27, 10.67], "O13": [4.02, 6.39, 2.99], "O14": [11.91, 0.46, 3.12], "O15": [9.44, 11.64, 6.74], "O16": [11.29, 5.14, 3.7], "O17": [0.77, 2.65, 7.85], "O18": [10.37, 1.85, 8.34], "O19": [0.16, 1.11, 0.31], "O20": [1.53, 3.84, 5.08], "O21": [10.09, 8.66, 6.51], "O22": [5.46, 8.02, -0.39], "O23": [8.98, 9.39, 4.26], "O24": [7.73, 1.47, 8.66], "O25": [0.63, 7.56, 5.93], "O26": [10.71, 2.7, 3.74], "O27": [9.39, 2.39, 10.83], "O28": [6.33, 3.64, 8.11], "O29": [0.35, 8.3, 0.06], "O30": [11.64, 10.17, 4.73], "O31": [12.02, 7.44, 8.4], "O32": [8.0, 5.2, 6.69], "O33": [4.45, 2.4, 1.49], "O34": [3.13, 10.97, 8.52], "O35": [6.31, 9.31, 4.56], "O36": [0.74, 5.66, 11.02], "O37": [1.7, 5.24, 2.71], "O38": [11.4, 3.94, 1.26], "O39": [2.45, 9.65, 5.96], "O40": [6.12, 10.71, 0.48], "O41": [1.03, 10.29, 10.0], "O42": [5.08, 10.09, 6.92], "O43": [4.25, 8.02, 4.93], "O44": [8.81, 5.07, 0.49], "O45": [7.54, 7.85, 6.52], "O46": [4.6, 9.09, 2.47], "O47": [10.01, 6.34, 5.62], "O48": [10.79, 3.91, 6.27], "O49": [5.95, 3.59, 5.44], "O50": [4.11, 0.69, 6.38], "O51": [7.52, 6.53, 9.45], "O52": [8.77, 10.65, 0.3], "O53": [3.41, 1.8, 8.74], "O54": [6.19, 1.81, 3.61], "O55": [4.81, 6.1, 9.04], "O56": [1.64, 10.48, 1.33], "O57": [2.61, 7.63, 10.27], "O58": [3.59, 5.32, 0.14], "O59": [3.02, 0.16, 11.17], "O60": [1.59, 7.94, 3.24], "O61": [7.55, 11.6, 4.53], "O62": [8.55, 2.24, 5.02], "O63": [9.66, 8.86, 9.7], "O64": [9.25, 0.77, 2.26], "O65": [7.17, 1.32, 0.73], "O66": [2.77, 7.43, 7.61], "O67": [7.71, 7.5, 0.85], "O68": [11.44, 9.77, 2.12], "Te69": [6.1, 5.13, 6.54], "Te70": [9.26, 6.58, 1.53], "Te71": [10.16, 0.87, 3.9], "Te72": [7.91, 9.32, 10.11], "Te73": [1.35, 8.66, 7.29], "Te74": [10.76, 8.46, 4.71], "Te75": [4.12, 7.83, 9.1], "Te76": [2.84, 1.34, 1.45], "Te77": [12.37, 4.76, 7.45], "Te78": [7.64, 11.56, 1.57], "Te79": [4.21, 9.98, 5.25], "Te80": [1.49, 0.18, 9.62], "Te81": [2.44, 6.72, 0.54], "Te82": [5.63, 7.49, 3.6], "Te83": [6.3, 6.21, 10.78], "Te84": [2.8, 2.44, 5.76], "Te85": [0.64, 3.61, 3.24], "Te86": [5.13, 3.34, 3.06], "Te87": [1.01, 10.26, 3.34], "Te88": [6.88, 1.57, 5.43], "Te89": [11.19, 6.9, 9.94], "Te90": [11.53, 1.53, 6.77], "Te91": [3.37, 3.54, 10.01], "Te92": [9.76, 4.54, 4.77], "Te93": [4.47, 0.24, 8.17], "Te94": [7.79, 9.93, 5.64], "Te95": [7.96, 3.34, 9.02], "Te96": [9.04, 7.0, 7.18], "Te97": [11.92, 10.37, 0.14], "Te98": [2.41, 6.52, 4.06], "Te99": [9.42, 11.98, 8.54], "Te100": [8.15, 3.11, 1.05], "Te101": [11.28, 2.83, 10.88], "Mo102": [4.36, 10.14, 0.96]}}, "gap_in_hse06_ev": 4.0, "gap_in_r2scan_ev": 3.18, "levels": [{"charges": "+2/+1", "above_valence_edge_in_hse06_ev": 2.23, "below_conduction_edge_in_hse06_ev": 1.77, "above_valence_edge_in_r2scan_ev": 1.86}, {"charges": "+1/0", "above_valence_edge_in_hse06_ev": 2.85, "below_conduction_edge_in_hse06_ev": 1.16, "above_valence_edge_in_r2scan_ev": 1.76}, {"charges": "0/−1", "above_valence_edge_in_hse06_ev": 2.74, "below_conduction_edge_in_hse06_ev": 1.26, "above_valence_edge_in_r2scan_ev": 2.48}, {"charges": "+1/−1", "above_valence_edge_in_hse06_ev": 2.79, "below_conduction_edge_in_hse06_ev": 1.21, "above_valence_edge_in_r2scan_ev": 2.12}], "vertical_levels": [{"from_charge": "+2", "to_charge": "+1", "above_valence_edge_in_hse06_ev": 3.51, "below_conduction_edge_in_hse06_ev": 0.49}, {"from_charge": "+1", "to_charge": "+2", "above_valence_edge_in_hse06_ev": 0.79, "below_conduction_edge_in_hse06_ev": 3.21}, {"from_charge": "0", "to_charge": "+1", "above_valence_edge_in_hse06_ev": 0.88, "below_conduction_edge_in_hse06_ev": 3.12}, {"from_charge": "0", "to_charge": "−1", "above_valence_edge_in_hse06_ev": 3.91, "below_conduction_edge_in_hse06_ev": 0.09}, {"from_charge": "−1", "to_charge": "0", "above_valence_edge_in_hse06_ev": 1.65, "below_conduction_edge_in_hse06_ev": 2.35}], "u_by_charge_in_hse06_ev": {"+1": 0.62, "0": -0.11}, "states_in_hse06": [{"charge": "+2", "unpaired_electrons": 0, "lowest_of_the_charges_tried_at_fermi_levels": "below 2.23 eV", "formation_energy_in_r2scan_ev": -6.16, "correction_included_in_hse06_ev": -0.02, "bonds_of_the_added_Mo": "O at 1.69, O at 1.73, O at 1.86, O at 1.99, O at 2.13, O at 2.55 Å", "unpaired_electrons_tried_in_either_method": [0], "starts": {"HSE06": 1, "r²SCAN": 13}, "largest_force_ev_per_angstrom": 0.038, "relaxed_positions_of_atoms_that_moved_over_0.15_angstrom": {"O1": [2.58, 4.32, 8.7], "O2": [6.48, 3.83, 2.25], "O3": [2.22, 2.54, 10.95], "O4": [11.64, 5.0, 8.85], "O5": [0.52, 1.56, 5.19], "O6": [6.49, 6.21, 5.08], "O7": [7.65, 10.83, 8.67], "O8": [2.88, 2.24, 3.7], "O9": [0.18, 11.91, 7.66], "O10": [3.92, 11.61, 1.97], "O11": [8.42, 6.91, 3.13], "O12": [6.86, 3.32, 11.06], "O13": [4.23, 6.28, 3.28], "O14": [12.16, 0.28, 2.72], "O15": [9.29, 12.17, 6.95], "O16": [10.73, 5.37, 3.14], "O17": [0.6, 2.67, 7.77], "O18": [10.15, 2.21, 8.64], "O19": [0.04, 1.06, -0.09], "O20": [2.12, 3.8, 5.84], "O21": [10.28, 8.99, 6.57], "O22": [5.62, 7.68, -0.42], "O23": [9.26, 9.79, 4.3], "O24": [7.44, 1.68, 8.99], "O26": [10.57, 2.62, 3.02], "O27": [9.35, 2.46, 11.15], "O28": [6.08, 3.73, 8.31], "O29": [0.7, 8.21, -0.12], "O30": [11.87, 10.16, 4.5], "O31": [12.14, 7.53, 8.35], "O32": [7.89, 4.88, 6.85], "O34": [2.81, 11.18, 8.04], "O35": [6.57, 9.28, 4.73], "O36": [1.05, 5.52, 11.14], "O38": [12.05, 3.79, 1.17], "O41": [0.9, 10.33, 9.72], "O42": [4.91, 9.75, 7.3], "O43": [4.41, 8.03, 5.07], "O44": [8.8, 5.09, 0.97], "O45": [7.79, 8.19, 7.7], "O46": [4.19, 8.99, 1.56], "O47": [9.43, 6.77, 5.76], "O48": [10.52, 4.24, 6.08], "O49": [5.57, 3.72, 5.63], "O50": [4.67, 0.35, 6.59], "O51": [7.1, 5.64, 9.77], "O52": [8.78, 10.59, -0.06], "O53": [3.61, 1.78, 8.65], "O54": [5.72, 1.78, 3.9], "O55": [2.9, 6.96, 10.08], "O56": [1.83, 10.34, 1.05], "O57": [3.87, 9.52, 10.07], "O58": [3.9, 5.06, 0.32], "O60": [1.86, 7.96, 3.26], "O61": [7.58, 11.84, 4.55], "O62": [8.26, 2.7, 4.93], "O63": [9.65, 8.89, 9.34], "O64": [9.53, 0.31, 2.17], "O65": [7.28, 1.2, 1.01], "O66": [2.84, 7.81, 7.71], "O67": [8.21, 7.57, 0.45], "O68": [11.72, 9.52, 1.95], "Te69": [5.99, 5.09, 6.79], "Te70": [9.55, 6.65, 1.75], "Te71": [10.66, 0.86, 3.66], "Te72": [7.85, 9.26, 9.7], "Te75": [4.26, 7.9, 9.2], "Te76": [2.74, 1.33, 1.28], "Te77": [12.88, 4.73, 7.38], "Te78": [8.02, 11.34, 1.51], "Te79": [4.31, 9.95, 5.54], "Te80": [1.25, 0.23, 9.35], "Te81": [2.81, 6.51, 0.59], "Te82": [5.81, 7.44, 3.88], "Te83": [6.56, 6.14, 11.49], "Te84": [2.33, 1.98, 5.48], "Te85": [0.15, 3.84, 3.25], "Te86": [4.86, 3.28, 3.07], "Te87": [1.3, 10.01, 3.12], "Te88": [6.76, 1.81, 5.53], "Te89": [11.6, 6.68, 9.92], "Te90": [10.9, 1.85, 6.92], "Te91": [3.61, 3.26, 9.93], "Te92": [9.05, 4.91, 5.21], "Te93": [4.44, -0.01, 8.39], "Te94": [7.96, 10.28, 5.56], "Te95": [7.68, 3.65, 9.35], "Te96": [9.52, 7.52, 7.61], "Te97": [12.06, 10.19, 0.0], "Te99": [9.08, 12.25, 8.81], "Te100": [8.1, 3.04, 1.35], "Te101": [11.17, 2.82, 10.77], "Mo102": [4.35, 10.39, 0.63]}}, {"charge": "+1", "unpaired_electrons": 1, "carriers": "on or beside the defect", "lowest_of_the_charges_tried_at_fermi_levels": "above 2.23 eV and below 2.79 eV", "formation_energy_in_r2scan_ev": -4.3, "correction_included_in_hse06_ev": -0.03, "bonds_of_the_added_Mo": "O at 1.68, O at 1.92, O at 1.95, O at 2.06, O at 2.13, O at 2.40 Å", "atoms_with_most_spin": [{"atom": "Mo102", "spin": 0.8}], "other_minima": [{"uncorrected_energy_over_this_in_hse06_ev": 0.68, "unpaired_electrons": 1}], "unpaired_electrons_tried_in_either_method": [1], "starts": {"HSE06": 2, "r²SCAN": 16}, "largest_force_ev_per_angstrom": 0.02, "relaxed_positions_of_atoms_that_moved_over_0.15_angstrom": {"O1": [2.57, 4.33, 8.7], "O2": [6.55, 3.79, 2.16], "O3": [2.2, 2.54, 10.95], "O4": [11.59, 4.99, 8.88], "O5": [0.77, 1.56, 5.33], "O6": [6.5, 6.15, 4.99], "O7": [7.58, 10.83, 8.72], "O8": [3.03, 2.29, 3.77], "O9": [0.3, 11.88, 7.6], "O10": [4.09, 11.67, 1.98], "O11": [8.49, 6.87, 3.2], "O12": [6.93, 3.33, 10.95], "O13": [4.19, 6.26, 3.24], "O14": [12.02, 0.24, 2.77], "O15": [9.14, 11.98, 6.78], "O16": [10.81, 5.31, 3.26], "O17": [0.65, 2.7, 7.78], "O18": [10.18, 2.08, 8.44], "O19": [0.07, 1.02, 0.0], "O20": [2.12, 3.97, 5.82], "O21": [10.25, 8.9, 6.6], "O22": [5.67, 7.59, -0.47], "O23": [9.25, 9.73, 4.37], "O24": [7.51, 1.66, 8.86], "O26": [10.57, 2.61, 3.04], "O27": [9.38, 2.45, 11.01], "O28": [6.14, 3.77, 8.3], "O29": [0.71, 8.23, -0.11], "O30": [11.84, 10.1, 4.55], "O31": [12.18, 7.48, 8.37], "O32": [7.96, 4.81, 6.76], "O34": [2.85, 11.15, 8.06], "O35": [6.56, 9.19, 4.66], "O36": [1.06, 5.54, 11.1], "O38": [11.88, 3.88, 1.1], "O40": [6.12, 10.63, 0.3], "O41": [0.94, 10.31, 9.73], "O42": [4.94, 9.69, 7.26], "O43": [4.41, 7.98, 5.04], "O44": [8.84, 5.05, 1.01], "O45": [7.69, 8.01, 7.42], "O46": [4.16, 8.93, 1.53], "O47": [9.65, 6.62, 5.78], "O48": [10.61, 4.09, 6.07], "O49": [5.59, 3.68, 5.62], "O50": [4.67, 0.3, 6.58], "O51": [7.32, 5.66, 9.73], "O52": [8.71, 10.52, 0.02], "O53": [3.64, 1.74, 8.68], "O54": [5.81, 1.75, 3.83], "O55": [2.92, 7.02, 10.09], "O56": [1.9, 10.37, 1.08], "O57": [4.06, 9.48, 9.92], "O58": [3.9, 5.07, 0.29], "O59": [3.03, 0.03, 11.09], "O60": [1.85, 7.98, 3.28], "O62": [8.34, 2.54, 4.85], "O63": [9.49, 8.85, 9.29], "O64": [9.31, 0.39, 2.1], "O66": [2.87, 7.75, 7.67], "O67": [8.23, 7.54, 0.53], "O68": [11.75, 9.52, 1.96], "Te69": [6.06, 5.08, 6.72], "Te70": [9.57, 6.61, 1.77], "Te71": [10.41, 0.8, 3.55], "Te72": [7.74, 9.32, 9.81], "Te75": [4.33, 7.83, 9.13], "Te77": [12.85, 4.79, 7.42], "Te78": [7.63, 11.31, 1.4], "Te79": [4.31, 9.91, 5.52], "Te80": [1.31, 0.21, 9.35], "Te81": [2.83, 6.53, 0.57], "Te82": [5.82, 7.42, 3.84], "Te83": [6.64, 6.06, 11.42], "Te84": [2.53, 2.16, 5.58], "Te85": [0.19, 3.77, 3.18], "Te86": [4.94, 3.28, 3.06], "Te87": [1.24, 10.02, 3.23], "Te88": [6.83, 1.71, 5.49], "Te89": [11.59, 6.7, 9.94], "Te90": [11.13, 1.83, 6.75], "Te91": [3.58, 3.25, 9.95], "Te92": [9.18, 4.84, 5.15], "Te93": [4.48, -0.05, 8.39], "Te94": [7.92, 10.19, 5.61], "Te95": [7.78, 3.62, 9.25], "Te96": [9.41, 7.46, 7.63], "Te97": [12.13, 10.22, 0.03], "Te99": [9.13, 12.21, 8.62], "Te100": [8.11, 2.95, 1.25], "Te101": [11.23, 2.75, 10.73], "Mo102": [4.25, 10.32, 0.59]}}, {"charge": "0", "unpaired_electrons": 2, "carriers": "on or beside the defect", "formation_energy_in_r2scan_ev": -2.55, "bonds_of_the_added_Mo": "O at 1.90, O at 1.90, O at 2.03, O at 2.06, O at 2.12, O at 2.21 Å", "atoms_with_most_spin": [{"atom": "Mo102", "spin": 1.56}], "other_minima": [{"uncorrected_energy_over_this_in_hse06_ev": -0.48, "unpaired_electrons": 0, "carriers": "some trapped elsewhere in the film"}, {"uncorrected_energy_over_this_in_hse06_ev": 0.05, "unpaired_electrons": 2}, {"uncorrected_energy_over_this_in_hse06_ev": 0.25, "unpaired_electrons": 0}, {"uncorrected_energy_over_this_in_hse06_ev": 0.63, "unpaired_electrons": 0}], "unpaired_electrons_tried_in_either_method": [0, 2], "starts": {"HSE06": 6, "r²SCAN": 31}, "largest_force_ev_per_angstrom": 0.029, "relaxed_positions_of_atoms_that_moved_over_0.15_angstrom": {"O1": [2.33, 4.49, 8.14], "O3": [1.52, 2.95, 10.59], "O4": [11.5, 4.87, 8.73], "O5": [1.44, 0.98, 5.27], "O6": [6.52, 6.34, 5.07], "O7": [7.89, 10.86, 8.37], "O9": [0.8, 11.7, 7.79], "O10": [4.1, 11.63, 2.37], "O13": [3.96, 5.67, 4.52], "O14": [11.75, 0.32, 2.86], "O15": [9.94, 11.79, 6.98], "O16": [11.15, 5.02, 3.75], "O17": [0.82, 2.6, 7.48], "O18": [10.59, 1.92, 8.54], "O19": [0.19, 1.15, 0.03], "O20": [1.63, 3.81, 5.23], "O21": [10.19, 8.76, 6.65], "O22": [6.08, 7.99, -0.67], "O24": [7.86, 1.65, 8.46], "O25": [0.79, 7.86, 6.04], "O26": [10.35, 2.59, 3.24], "O27": [9.39, 2.08, 10.96], "O29": [0.49, 8.23, -0.07], "O30": [11.61, 10.31, 4.77], "O32": [7.99, 5.02, 6.81], "O33": [4.25, 2.52, 1.53], "O34": [3.49, 11.19, 9.0], "O35": [6.49, 8.97, 4.21], "O36": [1.7, 5.71, 10.52], "O37": [1.68, 4.88, 2.85], "O38": [11.66, 3.9, 1.19], "O39": [2.68, 9.85, 6.64], "O40": [5.71, 10.67, 0.13], "O41": [1.07, 10.41, 10.09], "O42": [5.66, 10.06, 6.64], "O43": [4.22, 8.17, 5.35], "O44": [9.07, 4.67, 0.62], "O45": [7.63, 7.96, 7.29], "O46": [4.03, 8.91, 1.9], "O47": [9.81, 6.53, 5.62], "O48": [10.61, 3.97, 6.24], "O49": [6.06, 3.66, 5.31], "O50": [4.0, 0.42, 6.7], "O51": [7.31, 5.64, 9.5], "O52": [8.4, 10.34, -0.19], "O53": [3.64, 2.14, 8.93], "O54": [6.15, 1.87, 3.45], "O55": [4.45, 6.13, 9.51], "O56": [1.82, 10.33, 1.37], "O57": [3.33, 8.65, 10.64], "O58": [4.29, 6.16, 1.4], "O59": [2.76, 0.21, 11.6], "O60": [2.35, 7.45, 3.22], "O61": [7.27, 11.49, 4.47], "O62": [8.45, 2.04, 4.9], "O63": [9.27, 8.52, 9.27], "O64": [8.99, 0.41, 2.16], "O65": [7.05, 1.07, 0.43], "O66": [2.65, 7.56, 8.16], "O67": [7.78, 7.07, 0.81], "O68": [11.73, 9.45, 2.21], "Te70": [9.32, 6.3, 1.5], "Te71": [9.92, 0.82, 3.7], "Te72": [7.57, 9.33, 9.4], "Te73": [1.3, 8.75, 7.6], "Te75": [4.32, 7.99, 9.19], "Te76": [2.88, 1.35, 2.16], "Te77": [12.35, 4.67, 7.02], "Te78": [7.32, 11.23, 1.12], "Te79": [4.16, 10.17, 5.57], "Te80": [1.57, 0.34, 9.88], "Te81": [2.96, 7.39, 1.33], "Te82": [5.33, 7.33, 4.05], "Te83": [6.11, 5.97, 10.95], "Te84": [2.66, 2.25, 5.75], "Te85": [0.3, 3.4, 3.22], "Te86": [5.2, 3.51, 2.94], "Te87": [0.96, 10.35, 3.46], "Te88": [6.72, 1.58, 5.27], "Te89": [11.83, 6.46, 9.94], "Te90": [11.37, 1.29, 6.87], "Te91": [2.82, 4.08, 9.89], "Te92": [9.47, 4.79, 4.9], "Te93": [4.58, 0.61, 8.5], "Te94": [7.6, 9.86, 5.46], "Te95": [7.86, 3.66, 8.98], "Te96": [9.31, 7.26, 7.57], "Te97": [12.1, 10.2, 0.18], "Te98": [2.11, 5.93, 4.38], "Te99": [9.38, 12.19, 8.73], "Te100": [8.13, 2.81, 0.92], "Te101": [11.21, 2.86, 10.73], "Mo102": [3.93, 10.41, 0.73]}}, {"charge": "−1", "unpaired_electrons": 3, "carriers": "on or beside the defect", "lowest_of_the_charges_tried_at_fermi_levels": "above 2.79 eV", "formation_energy_in_r2scan_ev": -0.06, "correction_included_in_hse06_ev": 0.09, "bonds_of_the_added_Mo": "O at 2.04, O at 2.06, O at 2.07, O at 2.15, O at 2.15, O at 2.16 Å", "atoms_with_most_spin": [{"atom": "Mo102", "spin": 2.38}], "other_minima": [{"uncorrected_energy_over_this_in_hse06_ev": -0.36, "unpaired_electrons": 1, "carriers": "some trapped elsewhere in the film"}, {"uncorrected_energy_over_this_in_hse06_ev": 0.46, "unpaired_electrons": 1, "carriers": "some trapped elsewhere in the film"}, {"uncorrected_energy_over_this_in_hse06_ev": 0.9, "unpaired_electrons": 3, "carriers": "some trapped elsewhere in the film"}], "unpaired_electrons_tried_in_either_method": [1, 3], "starts": {"HSE06": 6, "r²SCAN": 21}, "largest_force_ev_per_angstrom": 0.022, "relaxed_positions_of_atoms_that_moved_over_0.15_angstrom": {"O1": [2.35, 4.46, 8.14], "O3": [1.53, 2.97, 10.61], "O4": [11.51, 4.88, 8.74], "O5": [1.44, 0.92, 5.3], "O6": [6.55, 6.37, 5.1], "O7": [7.84, 10.84, 8.36], "O10": [3.99, 11.67, 2.31], "O13": [3.98, 5.69, 4.51], "O14": [11.75, 0.37, 2.87], "O15": [9.86, 11.81, 6.95], "O16": [11.18, 5.04, 3.77], "O17": [0.79, 2.57, 7.52], "O18": [10.56, 1.89, 8.54], "O19": [0.19, 1.17, 0.08], "O20": [1.57, 3.75, 5.27], "O21": [10.22, 8.78, 6.64], "O22": [6.04, 7.98, -0.61], "O23": [9.14, 9.46, 4.26], "O24": [7.82, 1.66, 8.48], "O25": [0.81, 7.87, 6.04], "O26": [10.36, 2.64, 3.31], "O27": [9.38, 2.08, 10.97], "O29": [0.47, 8.22, -0.02], "O30": [11.64, 10.35, 4.8], "O32": [8.0, 5.03, 6.84], "O33": [4.27, 2.54, 1.49], "O34": [3.38, 11.17, 8.94], "O35": [6.55, 8.97, 4.16], "O36": [1.74, 5.71, 10.5], "O37": [1.7, 4.87, 2.88], "O38": [11.67, 3.92, 1.21], "O39": [2.69, 9.86, 6.53], "O40": [5.73, 10.73, 0.0], "O41": [1.03, 10.43, 10.12], "O42": [5.68, 10.01, 6.6], "O43": [4.24, 8.2, 5.23], "O44": [9.1, 4.68, 0.62], "O45": [7.66, 7.95, 7.3], "O46": [4.19, 8.75, 1.88], "O47": [9.82, 6.55, 5.61], "O48": [10.61, 3.98, 6.24], "O49": [6.06, 3.69, 5.33], "O50": [4.05, 0.4, 6.7], "O51": [7.32, 5.65, 9.53], "O52": [8.42, 10.35, -0.22], "O53": [3.64, 2.1, 8.93], "O54": [6.09, 1.88, 3.49], "O55": [4.48, 6.11, 9.51], "O56": [1.79, 10.34, 1.39], "O57": [3.27, 8.6, 10.58], "O58": [4.25, 6.02, 1.42], "O59": [2.78, 0.33, 11.48], "O60": [2.31, 7.45, 3.22], "O61": [7.25, 11.5, 4.51], "O62": [8.43, 2.08, 4.89], "O63": [9.32, 8.55, 9.26], "O64": [8.98, 0.5, 2.19], "O65": [7.08, 1.09, 0.39], "O66": [2.75, 7.54, 8.05], "O67": [7.81, 7.08, 0.8], "O68": [11.72, 9.5, 2.27], "Te70": [9.36, 6.3, 1.49], "Te71": [9.91, 0.86, 3.72], "Te72": [7.6, 9.3, 9.39], "Te73": [1.38, 8.75, 7.58], "Te74": [10.8, 8.6, 4.81], "Te75": [4.36, 7.97, 9.2], "Te76": [2.84, 1.38, 2.01], "Te77": [12.37, 4.64, 7.02], "Te78": [7.22, 11.21, 1.03], "Te79": [4.19, 10.19, 5.5], "Te80": [1.53, 0.36, 9.87], "Te81": [3.02, 7.37, 1.34], "Te82": [5.4, 7.34, 4.0], "Te83": [6.12, 5.96, 10.98], "Te84": [2.66, 2.21, 5.71], "Te85": [0.32, 3.4, 3.24], "Te86": [5.16, 3.52, 2.93], "Te87": [0.97, 10.41, 3.48], "Te88": [6.7, 1.62, 5.28], "Te89": [11.86, 6.46, 9.93], "Te90": [11.34, 1.27, 6.87], "Te91": [2.84, 4.07, 9.89], "Te92": [9.49, 4.81, 4.89], "Te93": [4.55, 0.55, 8.53], "Te94": [7.61, 9.87, 5.46], "Te95": [7.85, 3.67, 9.0], "Te96": [9.35, 7.28, 7.56], "Te97": [12.07, 10.2, 0.21], "Te98": [2.14, 5.96, 4.39], "Te99": [9.34, 12.19, 8.71], "Te100": [8.12, 2.78, 0.93], "Te101": [11.2, 2.87, 10.76], "Mo102": [3.83, 10.37, 0.71]}}]}